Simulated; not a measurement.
{"formula": "Sm2(SeO3)3", "space_group": "P-1", "property": "relaxed structure and formation energy", "method": {"name": "r²SCAN", "program": "our DFT code", "known_error": "On compounds of trivalent lanthanides with 4f in the core in our tests, it missed measured volumes by 1.5% and five formation enthalpies by 0.1 eV per atom on average. Its competing phases and elements may have used any of our builds. Put on one zero, their energies agreed within 0.13 meV per atom in nine of ten, but about one magnetic run in fifty ended in another state."}, "notes": ["A learned potential took the relaxation's first steps, and DFT finished it. No distortion of lower symmetry was looked for, except any that an order of spins or orbitals brings, so the crystal may be unstable against one.", "The hull is built from a list of measured and predicted phases of these elements, in the same method. Most of those were relaxed by a learned potential and then loosely by DFT, which in a few left the potential's cell as it was.", "A label such as Sm1 counts that element's sites, in the structure's order.", "The formation energy is relative to rhombohedral Sm, trigonal Se and O₂ molecules.", "Our list of phases has no other structure of this formula, so none was compared.", "Sm is calculated as trivalent, with its 4f electrons held in the core, so their moment and levels are left out. Its PAW file is pslibrary's, regenerated with an added f projector that was set by agreement with VASP.", "Holding 4f in the core leaves false steps in formation energy from one lanthanide to the next. In our tests against measurement, and relative to La₂O₃, the sesquioxides in plain r²SCAN are bound too weakly by 0.4 eV for each Pr, 0.25 for Nd and 0.1 for Sm, and too strongly by up to 0.1 for Tb to Er and 0.2 for Tm. Gd's and Lu's, with 4f in the valence, are 0.15 and 0.2 too weak on that scale. The steps are smaller in alloys. The energy above the hull mostly cancels these steps. A frozen 4f shell overstates the lanthanides' contraction. In our r²SCAN tests against measured cells, insulators' volumes were typically 2% too large with Pr or Nd and 1 to 2% too small with Dy to Tm, against 0.5% too large with Y, La or Lu. Sm's empty 4f level may really lie below the conduction band, and narrow the gap.", "The gap in r²SCAN is usually too narrow, unless a real 4f level lies inside it."], "values": {"formation_energy_eV_per_atom": -2.025, "energy_above_hull_meV_per_atom": 0, "band_gap_eV": 4.33, "gap_is_direct": false, "least_direct_gap_eV": 4.36, "density_g_per_cm3": 5.34, "volume_Å3_per_atom": 15.14, "magnetic_order_without_4f_moments": "none", "dimensions_of_bonding": 3, "is_polar": false, "nearest_neighbours_Å": {"Se–O": 1.65, "Sm–O": 2.33}, "neighbours": {"Sm1": "9 O at 2.36 to 2.72 Å", "Sm2": "8 O at 2.33 to 2.55 Å", "Se1, Se2 and Se3": "3 O at 1.65 to 1.74 Å [SeO₃ trigonal pyramid]", "O1, O2, O3, O5, O6 and O9": "1 Se at 1.69 to 1.74 Å and 2 Sm at 2.36 to 2.58 Å", "O4 and O7": "1 Se at 1.65 to 1.69 Å and 1 Sm at 2.33 to 2.37 Å", "O8": "1 Se at 1.74 Å and 3 Sm (1 at 2.42, 1 at 2.55 and 1 at 2.72 Å)"}, "shortest_distances_of_other_pairs_Å": {"Sm–Sm": 3.81}, "lowest_mixture_of_other_formulas": [{"formula": "Sm2O(SeO3)2", "space_group": "P4_2/ncm", "share_of_atoms": 0.524, "formation_energy_eV_per_atom": -2.317, "structure_is_from": "OQMD"}, {"formula": "Sm2(Se2O5)2(SeO3)", "space_group": "P2_1/c", "share_of_atoms": 0.476, "formation_energy_eV_per_atom": -1.641, "structure_is_from": "the Materials Project"}], "energy_above_that_mixture_meV_per_atom": -30}, "measured": ["Measured on Sm2(SeO3)3 (phase not stated): formation enthalpy -2827 kJ/mol (298.15 K, calorimetry)."], "structure": {"cell": {"a": 6.991, "b": 7.946, "c": 9.102, "alpha": 69.93, "beta": 75.75, "gamma": 63.93}, "sites": [["Sm", "2i", 0.127, 0.3507, 0.3228], ["Sm", "2i", 0.2726, 0.6883, 0.8704], ["Se", "2i", 0.0475, 0.8243, 0.2543], ["Se", "2i", 0.3111, 0.2345, 0.9641], ["Se", "2i", 0.3705, 0.7812, 0.4879], ["O", "2i", 0.0388, 0.3333, 0.5935], ["O", "2i", 0.1087, 0.2182, 0.1074], ["O", "2i", 0.1399, 0.7895, 0.6146], ["O", "2i", 0.1736, 0.0196, 0.8364], ["O", "2i", 0.178, 0.6629, 0.1427], ["O", "2i", 0.1999, 0.4376, 0.8209], ["O", "2i", 0.3322, 0.0135, 0.4145], ["O", "2i", 0.4023, 0.3439, 0.0529], ["O", "2i", 0.469, 0.3148, 0.3609]], "relaxed_in": "r²SCAN", "before_relaxation": {"source": "a calculated one from the Materials Project", "space_group": "P-1", "cell": {"a": 6.985, "b": 7.892, "c": 9.079, "alpha": 70.53, "beta": 75.79, "gamma": 64.03}, "sites": [["Sm", "2i", 0.1285, 0.3499, 0.3217], ["Sm", "2i", 0.2737, 0.6879, 0.8714], ["Se", "2i", 0.0459, 0.8262, 0.2569], ["Se", "2i", 0.3112, 0.2319, 0.9612], ["Se", "2i", 0.3707, 0.7788, 0.4876], ["O", "2i", 0.0397, 0.3336, 0.5925], ["O", "2i", 0.1086, 0.2144, 0.1056], ["O", "2i", 0.1389, 0.7905, 0.6155], ["O", "2i", 0.1751, 0.0209, 0.8356], ["O", "2i", 0.1822, 0.6633, 0.144], ["O", "2i", 0.1981, 0.4373, 0.8203], ["O", "2i", 0.3338, 0.0119, 0.4123], ["O", "2i", 0.4015, 0.3421, 0.0527], ["O", "2i", 0.4688, 0.3156, 0.3614]]}}, "notes_on_the_results": {"notes": ["Through its 9 O, Sm1 shares a face with 1 Sm, edges with 3 Sm and 2 Se, and corners with 5 Se. Through its 8 O, Sm2 shares a face with 1 Sm, edges with 3 Sm and 2 Se, and corners with 4 Se. Through their 3 O, Se1 and Se3 each share an edge with 1 Sm, and corners with 3 Sm. Through its 3 O, Se2 shares edges with 2 Sm, and corners with 3 Sm.", "The relaxed crystal is itself among the listed phases, one from the Materials Project, and the Materials Project or the COD lists a sample in its space group.", "No moments survive from a start with parallel spins.", "The band gap is indirect, from a point near k = (0.2, −0.2, 0.3) to a point near k = (0.17, 0.52, 0.25). At their nearest, the two edges' k-points lie 0.24 Å⁻¹ apart. The least direct gap lies at a point near k = (0.15, 0.62, 0.28). Here k is in the reciprocal axes of the conventional cell."]}, "run_times": {"relaxation_and_ground_state": ["The learned potential PET-OMat, first guess at the structure, which DFT may not use (28 atoms): 14 s on 4 vCPUs (AMD EPYC).", "Our DFT code, r²SCAN single point, 2 runs (28 atoms): 20 s (36 k-points, spin-polarised) and 22 s (100 k-points) on 16 vCPUs (AMD EPYC).", "Our DFT code, r²SCAN relaxation (28 atoms, 36 k-points, 8 steps): 23 s on 16 vCPUs (AMD EPYC).", "Our DFT code, r²SCAN single point with band energies, 3 runs (28 atoms, 36 k-points): from 24 s (bands at 73 k-points) to 27 s (bands at 115 k-points) on 16 vCPUs (AMD EPYC), summing to 75 s.", "Together these used 38 vCPU-minutes."]}}